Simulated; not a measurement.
{"series": "Reduction of Ti(IV) with 3 × fluoride, at a net charge of q, to Ti(III), with a proton for each electron", "what_changes": "the net charge q, by protons", "about": "These values are gathered from the members' own records, and the series may have further members that aren't given here. A pair of members is compared in the methods that have both. The methods disagree on it if two put it in opposite orders, each by more than any stated margin, and it's otherwise too close to tell if one is within that margin. Signs are counted likewise. A percentage is null where the mean size is within the margin. Agreement between methods doesn't show that they're right.", "quantities": [{"quantity": "standard potential against the hydrogen electrode, in V, with 12 outer waters", "methods_and_checks": ["Single points in def2-TZVPD and SMD water, with any CCSD(T) in a local approximation (DLPNO) and near its basis limit, on B3LYP-D4's structures and vibrations of the lowest forms that a learned potential proposed, at 25 °C. Any CCSD(T) has ωB97M-V's outer waters. All methods share their arrangements, which scatter by about 6 kJ/mol a solute, so small differences between members may be chance. Against 76 potentials that were measured, or follow from measured constants, ωB97M-V's values with 12 outer waters were 0.20 V off on average (34% of their mean size), with a mean error of +0.12. The other methods' average misses were: PBE0-D3(BJ) 0.19, r²SCAN-D4 0.31, CCSD(T) 0.08 (on 12). Between like-charged cases that differ only in the ion or the ligand, the 104 changes were off by 35% of their measured mean size, and 96% of the 83 of 0.2 V or more had the right sign. Within one oxidation state, the 46 changes were off by 14% of their measured mean size, and 100% of the 35 of 0.2 V or more had the right sign. The check of ωB97M-V, whose marks were 0.3 V, 50% and 85%, was passed."], "members": [{"member": "q = 0", "note": "[TiF₃(OH)(H₂O)₂] + H⁺ + e⁻ ⇌ [TiF₃(H₂O)₃].", "ωB97M-V": 0.27, "PBE0-D3(BJ)": 0.11, "r²SCAN-D4": -0.48}, {"member": "q = −1", "note": "[TiF₃(OH)₂]⁻ + H₂O + H⁺ + e⁻ ⇌ [TiF₃(OH)(H₂O)₂]⁻.", "ωB97M-V": 0.18, "PBE0-D3(BJ)": -0.08, "r²SCAN-D4": -0.56}, {"member": "q = −2", "note": "[TiOF₃(OH)]²⁻ + H⁺ + e⁻ ⇌ [TiF₃(OH)₂]²⁻.", "ωB97M-V": -0.52, "PBE0-D3(BJ)": -0.63, "r²SCAN-D4": -1.16}], "agreement": {"margin": 0.05, "all methods": {"on_each_member's_sign": {"agree": 1, "disagree": 2}, "on_each_pair's_order": {"agree": 3, "disagree": 0}}, "PBE0-D3(BJ) against ωB97M-V": {"on_each_member's_sign": {"agree": 2, "disagree": 1}, "on_each_pair's_order": {"agree": 3, "disagree": 0}, "mean_difference": -0.177, "mean_absolute_difference_as_percent_of_the_mean_size": 54.6, "mean_absolute_difference_in_changes_between_members_as_percent_of_their_mean_size": 19.0}, "r²SCAN-D4 against ωB97M-V": {"on_each_member's_sign": {"agree": 1, "disagree": 2}, "on_each_pair's_order": {"agree": 3, "disagree": 0}, "mean_difference": -0.71, "mean_absolute_difference_as_percent_of_the_mean_size": 219.6, "mean_absolute_difference_in_changes_between_members_as_percent_of_their_mean_size": 13.9}}}, {"quantity": "standard potential against the hydrogen electrode, in V, with no outer waters", "methods_and_checks": ["Single points in def2-TZVPD and SMD water, with any CCSD(T) in a local approximation (DLPNO) and near its basis limit, on B3LYP-D4's structures and vibrations of the lowest forms that a learned potential proposed, at 25 °C. Each species' form was chosen by ωB97M-V, allowing for outer waters, and so needn't be its lowest without them, or in another method. Against 76 potentials that were measured, or follow from measured constants, ωB97M-V's values with no outer waters were 0.47 V off on average (83% of their mean size), with a mean error of +0.43. The other methods' average misses were: PBE0-D3(BJ) 0.36, r²SCAN-D4 0.27, LC-ωPBE-D3(BJ) 0.44, CCSD(T) 0.29 (on 12). Between like-charged cases that differ only in the ion or the ligand, the 104 changes were off by 29% of their measured mean size, and 99% of the 83 of 0.2 V or more had the right sign. Within one oxidation state, the 46 changes were off by 18% of their measured mean size, and 100% of the 35 of 0.2 V or more had the right sign. The check of ωB97M-V, whose marks were 0.3 V, 50% and 85%, was missed."], "members": [{"member": "q = 0", "note": "[TiF₃(OH)(H₂O)₂] + H⁺ + e⁻ ⇌ [TiF₃(H₂O)₃].", "ωB97M-V": -0.07, "PBE0-D3(BJ)": -0.24, "r²SCAN-D4": -0.8, "LC-ωPBE-D3(BJ)": 0.01}, {"member": "q = −1", "note": "[TiF₃(OH)₂]⁻ + H₂O + H⁺ + e⁻ ⇌ [TiF₃(OH)(H₂O)₂]⁻.", "ωB97M-V": -0.38, "PBE0-D3(BJ)": -0.61, "r²SCAN-D4": -1.07, "LC-ωPBE-D3(BJ)": -0.35}, {"member": "q = −2", "note": "[TiOF₃(OH)]²⁻ + H⁺ + e⁻ ⇌ [TiF₃(OH)₂]²⁻.", "ωB97M-V": -0.64, "PBE0-D3(BJ)": -0.78, "r²SCAN-D4": -1.28, "LC-ωPBE-D3(BJ)": -0.58}], "agreement": {"margin": 0.05, "all methods": {"on_each_member's_sign": {"agree": 2, "disagree": 0, "too_close_to_tell": 1}, "on_each_pair's_order": {"agree": 3, "disagree": 0}}, "PBE0-D3(BJ) against ωB97M-V": {"on_each_member's_sign": {"agree": 3, "disagree": 0}, "on_each_pair's_order": {"agree": 3, "disagree": 0}, "mean_difference": -0.18, "mean_absolute_difference_as_percent_of_the_mean_size": 49.5, "mean_absolute_difference_in_changes_between_members_as_percent_of_their_mean_size": 15.8}, "r²SCAN-D4 against ωB97M-V": {"on_each_member's_sign": {"agree": 3, "disagree": 0}, "on_each_pair's_order": {"agree": 3, "disagree": 0}, "mean_difference": -0.687, "mean_absolute_difference_as_percent_of_the_mean_size": 189.0, "mean_absolute_difference_in_changes_between_members_as_percent_of_their_mean_size": 15.8}, "LC-ωPBE-D3(BJ) against ωB97M-V": {"on_each_member's_sign": {"agree": 2, "disagree": 0, "too_close_to_tell": 1}, "on_each_pair's_order": {"agree": 3, "disagree": 0}, "mean_difference": 0.0567, "mean_absolute_difference_as_percent_of_the_mean_size": 15.6, "mean_absolute_difference_in_changes_between_members_as_percent_of_their_mean_size": 8.8}}}]}